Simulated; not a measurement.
{"fragment": "CH2CH", "formula": "C2H3", "face": "NiSi₂(111)", "about": "Part of a network of reactions for the thermal atomic layer deposition of NiSi2 on itself. The slab was cut from the crystal at rev-vdW-DF2's lattice (a = 5.437 Å), and is 10.9 Å thick, with its lowest 50% of atoms held and Si outermost. In rev-vdW-DF2 it had the lowest surface energy of 18 endings of 9 low-index faces that aren't polar, each in its smallest cell, at chemical potentials midway between those of the film's equilibria with its two neighbouring solids. In rev-vdW-DF2's tests of this slab with Cl, CO and an adatom, a finer k-mesh than the energies' moved an energy of adsorption by up to 0.02 eV (2.5%), a wider cell (where the site was the same) by 0.009 eV (1.1%), and more held layers by 0.01 eV (1.2%), where the percentages are of those energies' mean size.", "method": "Plane-wave PAW DFT. rev-vdW-DF2 made the structures and vibrations, from starts that learned potentials proposed, and r²SCAN+rVV10, optB88-vdW and RPBE are single points on those structures. optB88-vdW is close kin to rev-vdW-DF2, so their agreement shows little, and RPBE has no dispersion, so it binds large fragments too weakly. A star marks what is adsorbed. Each fragment is alone in its cell on a clean face, where a film that grows is crowded and rough. Energies are electronic, with no zero-point energy unless they say so. The slab is Ni36Si72, with its lowest 54 atoms held, in a cell of 1.15 nm² by 27.5 Å, with a dipole correction. Its k-mesh is 2×2 shifted for structures and 3×3 shifted for energies, which are extrapolated from a Gaussian smearing of 0.2 eV. Each energy had a search for lower electronic states. rev-vdW-DF2's also tested for a magnet, and the other methods have spin only where it found one. Free molecules and solids were relaxed in rev-vdW-DF2 too, in cells and meshes of their own, and each method has one cutoff for them and the slab. Atoms count as bonded within 1.22 times the sum of their covalent radii plus 0.1 Å, and hollows of different stacking aren't told apart. Wavenumbers are with the slab held still, so by the reduced mass the stretch of a bond to one of its atoms is too low, by up to about half where that atom is much the lighter.", "search": "The learned potential PET-MAD relaxed 40 starts, which were made by docking it at random sites. It then tried 16 changes to the lowest. Another learned potential relaxed 96 more starts. DFT relaxed 3 of the proposed structures.", "known_errors": ["Against 9 binding energies of H, O and small molecules on Ru, Rh and Ir, derived from measurements, the mean absolute error was 0.33 eV (29% of the mean size) in rev-vdW-DF2, 0.49 (43%) in r²SCAN+rVV10, 0.33 (29%) in optB88-vdW and 0.29 (25%) in RPBE. In rev-vdW-DF2, all of them were too strong. RPBE's error is mostly that of NH₃ and two alkanes, which it binds too weakly or not at all. In rev-vdW-DF2, 7 differences between them of over 0.2 eV (0.61 on average) were 25% off, and 100% had the right sign. So rev-vdW-DF2 missed our pass mark (0.2 eV and 25%, with differences under 50% off and 85% right in sign). Trends between faces are barely tested. No measured case had a halogen, a precursor or a large ligand, or was on Mo or a compound.", "A random 75 early fragments were searched again, about three times as hard and from another seed. In rev-vdW-DF2 that found a state over 0.1 eV lower (3% of a mean formation energy) in 6 of them, by at most 0.8 eV. The larger ones among them had had about 50 to 65 starts on PET-MAD, where later ones have 112."], "formation_energy_eV": {"reaction": "2 CH4(g) → CH2CH* + 2.5 H2(g)", "rev-vdW-DF2": 1.94, "r²SCAN+rVV10": 2.08, "optB88-vdW": 1.85, "RPBE": 2.42, "range": "0.57 eV, 28% of their mean size (0.23 eV without RPBE)", "signs": "agree"}, "in_rev-vdW-DF2": {"bonded": "C to 1 Si", "bonds_to_the_slab_Å": {"C1–Si(s)": [1.87]}, "own_bonds_Å": {"C1–H2": 1.1, "C1–C3": 1.34, "C3–H4": 1.09, "C3–H5": 1.09}, "bader_charge_e": -0.67, "bader_charges_e": {"C1": -0.72, "H2": 0.03, "C3": -0.04, "H4": 0.03, "H5": 0.03}, "work_function_eV": {"clean": 4.74, "with_it": 4.54}, "largest_move_of_a_slab_atom_Å": 0.05, "poses_and_their_eV_above_it_on_the_structures_mesh": [["C to 1 Si", 0.0], ["C to 1 Ni and 1 Si; C to 1 Si", 0.08]], "structure_Å": "C1 0.00 0.00 1.89; H2 -0.89 -0.51 2.29; C3 0.90 0.53 2.74; H4 0.76 0.47 3.83; H5 1.80 1.04 2.38; Si(s) 0.12 0.04 0.03"}, "run_times": ["a search for a fragment's poses with the learned potential PET-MAD (113 atoms): 305 s on 16 vCPUs (AMD EPYC).", "relaxations with a learned potential, and not DFT (113 atoms): 14 s on one shared H100.", "rev-vdW-DF2 relaxation of a slab, 4 runs (108 to 113 atoms): 33 to 354 s each on 16 vCPUs (AMD EPYC, Intel Xeon).", "rev-vdW-DF2 single point on a slab, with a search for lower electronic states, 4 runs (108 to 113 atoms): 26 to 594 s each on 16 vCPUs (AMD EPYC).", "r²SCAN+rVV10 single point on a slab, with a search for lower electronic states, 2 runs (108 to 113 atoms): 128 to 223 s each on 16 vCPUs (AMD EPYC).", "optB88-vdW single point on a slab, with a search for lower electronic states, 2 runs (108 to 113 atoms): 47 to 86 s each on 16 vCPUs (AMD EPYC).", "RPBE single point on a slab, with a search for lower electronic states, 2 runs (108 to 113 atoms): 45 to 81 s each on 16 vCPUs (AMD EPYC).", "rev-vdW-DF2 force constants of an adsorbate by finite differences in the DFT code (113 atoms): 695 s on 16 vCPUs (AMD EPYC)."]}